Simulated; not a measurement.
{"formula": "La4CoSn8", "space_group": "Pmm2", "property": "electric field gradients and quadrupole couplings", "method": {"name": "r²SCAN", "program": "dft", "known_error": "In our tests on 74 crystals, none a known magnet or with a U, 83 quadrupole couplings lay typically 10% from the measured ones, but small ones can be far off, and in four salts with nearly degenerate d orbitals Fe's Mössbauer splittings were mostly 1.6 to 3 times too large."}, "notes": ["The gradients are for atoms at rest. Vzz is the tensor's principal value of largest size. A coupling is the size of eQVzz/h, for the isotope's tabulated quadrupole moment Q (Stone, IAEA, INDC(NDS)-0833, 2021). A site's number counts its element's sites in the structure's order.", "Spin–orbit coupling is left out, which can move the gradients at and beside Sn. In our tests it moved some heavy elements' by next to nothing, and Bi's in Bi₂Se₃ by over half.", "The gradients are those of the magnetic state, whose order, uneven filling of the orbitals or slight distortion can give a site a gradient or an asymmetry that the structure's symmetry forbids. Where it makes a site's atoms differ, the largest is given. An NQR line leaves out the hyperfine field of that order, which would split it.", "The remaining notes are on the crystal's structure and ground state.", "r²SCAN puts the magnetic metals Cr, Fe and Co too low in energy beside many of their compounds, so one that has been made can seem unstable, most of all where that element is among its competing phases.", "r²SCAN can give a metal moments that are too large, or that the real one lacks, and can choose the wrong order."], "caution": "Some of these results are doubtful; see the notes after them.", "structure": {"cell": {"a": 4.483, "b": 4.557, "c": 18.041}, "sites": [["La", "1a", 0, 0, 0], ["La", "1b", 0, 0.5, 0.4997], ["La", "1c", 0.5, 0, 0.2099], ["La", "1d", 0.5, 0.5, 0.7105], ["Co", "1a", 0, 0, 0.794], ["Sn", "1a", 0, 0, 0.3579], ["Sn", "1a", 0, 0, 0.6523], ["Sn", "1b", 0, 0.5, 0.1584], ["Sn", "1b", 0, 0.5, 0.8618], ["Sn", "1c", 0.5, 0, 0.5496], ["Sn", "1c", 0.5, 0, 0.8608], ["Sn", "1d", 0.5, 0.5, 0.0539], ["Sn", "1d", 0.5, 0.5, 0.352]], "relaxed_in": "r²SCAN", "starting_structure": "a calculated one from the Alexandria database"}, "values": {"sites": {"La1": {"Vzz_1e21_V_per_m2": -3.23, "asymmetry": 0.4, "isotope": "139La", "quadrupole_coupling_size_MHz": 16.1, "highest_NQR_line_MHz": 3.38}, "La2": {"Vzz_1e21_V_per_m2": -2.19, "asymmetry": 0.34, "isotope": "139La", "quadrupole_coupling_size_MHz": 10.9, "highest_NQR_line_MHz": 2.31}, "La3": {"Vzz_1e21_V_per_m2": -2.04, "asymmetry": 0.48, "isotope": "139La", "quadrupole_coupling_size_MHz": 10.2, "highest_NQR_line_MHz": 2.12}, "La4": {"Vzz_1e21_V_per_m2": -2.32, "asymmetry": 0.8, "isotope": "139La", "quadrupole_coupling_size_MHz": 11.6, "highest_NQR_line_MHz": 2.3}, "Co": {"Vzz_1e21_V_per_m2": 2.4, "asymmetry": 0.36, "Vzz_axis": "along b", "isotope": "59Co", "quadrupole_coupling_size_MHz": 24.3, "highest_NQR_line_MHz": 5.14}, "Sn1": {"Vzz_1e21_V_per_m2": -23.2, "asymmetry": 0.06}, "Sn2": {"Vzz_1e21_V_per_m2": -7.36, "asymmetry": 0.88}, "Sn3": {"Vzz_1e21_V_per_m2": -16.7, "asymmetry": 0.62}, "Sn4": {"Vzz_1e21_V_per_m2": 24.5, "asymmetry": 0.78}, "Sn5": {"Vzz_1e21_V_per_m2": -18.1, "asymmetry": 0.3}, "Sn6": {"Vzz_1e21_V_per_m2": 25.8, "asymmetry": 0.49}, "Sn7": {"Vzz_1e21_V_per_m2": -15.3, "asymmetry": 0.68}, "Sn8": {"Vzz_1e21_V_per_m2": -25.4, "asymmetry": 0.05}}}, "ground_state": {"method": "r²SCAN", "program": "dft", "energy_above_hull_meV_per_atom": 17, "magnetic_order": "antiferromagnetic"}, "notes_on_the_results": {"notes": ["By Löwdin's projections, Co's d orbitals hold 7.89 electrons, and dxy + dx²−y² − (dxz + dyz)/2 − dz² is +0.08, with z along the axis of Vzz. These counts move charge from anions to cations, so they compare only between sites with like neighbours, and to about 0.03 electron. A positive imbalance makes Vzz more positive, but uneven p orbitals, which aren't counted, often outweigh it.", "At La1, La2, La3, La4, Sn1, Sn2, Sn3, Sn4, Sn5, Sn6, Sn7 and Sn8, a coarser mesh of k-points may change the gradient by up to a quarter, or by 0.04 × 10²¹ V/m² where it is small.", "Where the asymmetry is near 1, Vzz's sign and axis say little."]}, "run_times": {"this_property": ["r²SCAN single point with electric field gradients, 2 runs (26 atoms, spin-polarised): 1.7 min (80 k-points) and 2.8 min (128 k-points) on 16 vCPUs (AMD EPYC).", "r²SCAN single point (26 atoms, 128 k-points, spin-polarised): 3.7 min on 16 vCPUs (AMD EPYC).", "Together these used 2.2 vCPU-hours."]}}